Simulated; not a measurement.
{"formula": "TaNi8Rh6", "space_group": "P-1", "property": "orbital make-up of the electronic states", "method": {"name": "r²SCAN, with Löwdin's projections of the states", "program": "our DFT code", "known_error": "In our tests on 61 crystals, our DFT code and VASP agreed within 0.05 eV on a centre and 1 point on a share nine times in ten, but another choice of orbitals often changes a share by 10 to 60% of itself, and typically moves a centre by 0.1 eV, or by 0.3 for an early metal's d and 0.7 for a metal's p."}, "notes": ["Our DFT code projects the states on free atoms' orbitals, made orthogonal by Löwdin's method, and our own script averages over energy, so counts and shares are approximate.", "A shell's centre is the mean energy of the middle 80% of its filled states, over all its element's atoms, and its marks are the means around their 10% and 90% points. Its count includes its share of the bonds, so a formally empty shell has one too.", "Energies are from the Fermi level, and states are counted down to −12 eV, or −17 for Ta 5d. A shell may have gaps between its marks, so its centre is a mean and needn't be a level. Weight in a distant band can pull a mark far out, and the centre too.", "Densities of states are of both spins, and are converged to about 5%, except beside narrow peaks and in dips. Those at the Fermi level are averaged over about 0.1 eV, so beside a steep edge they take in its tail.", "The rest of the states lies in shells that aren't named, such as most elements' outer s, or in no orbital, as between the atoms. Most metals' empty p shells aren't projected on, so their neighbours' counts and shares take in part of that weight.", "These states are calculated without spin–orbit coupling, which would split Ta 5d.", "The remaining notes are on the crystal's structure and ground state.", "r²SCAN can give a metal moments that are too large, or that the real one lacks, and can choose the wrong order."], "structure": {"cell": {"a": 4.54, "b": 6.847, "c": 6.861, "alpha": 95.01, "beta": 108.53, "gamma": 109.02}, "sites": [["Ta", "1a", 0, 0, 0], ["Ni", "2i", 0.0629, 0.4656, 0.3322], ["Ni", "2i", 0.2721, 0.8582, 0.3317], ["Ni", "2i", 0.3272, 0.3335, 0.6661], ["Ni", "2i", 0.3989, 0.8019, 0.0028], ["Rh", "2i", 0.1411, 0.9377, 0.6673], ["Rh", "2i", 0.1981, 0.4026, 0.9965], ["Rh", "2i", 0.4759, 0.2733, 0.339]], "relaxed_in": "r²SCAN", "starting_structure": "a calculated one from the Alexandria database"}, "values": {"filled_shells": {"Ta 5d": {"electrons_per_atom": 3.9, "centre_eV": -3.58, "lower_mark_eV": -5.6, "upper_mark_eV": -1.1}, "Ni 3d": {"electrons_per_atom": 8.7, "centre_eV": -2.14, "lower_mark_eV": -4.2, "upper_mark_eV": -0.7}, "Rh 4d": {"electrons_per_atom": 8.3, "centre_eV": -3.08, "lower_mark_eV": -5.2, "upper_mark_eV": -0.7}}, "states_at_the_fermi_level_per_eV_per_atom": 0.95, "mean_states_per_eV_per_atom_in_ranges_from_the_fermi_level": {"−1.5 to 0 eV": 1.64, "−0.3 to 0 eV": 1.04, "0 to 0.3 eV": 0.92, "0 to 1.5 eV": 0.74}, "shares_at_the_fermi_level_percent": {"Ni 3d": 56, "Rh 4d": 35, "Ta 5d": 2, "the rest": 7}, "states_at_the_fermi_level_per_eV_per_atom_of_its_element": {"Ta 5d": 0.29, "Ni 3d": 1.0, "Rh 4d": 0.83}}, "ground_state": {"method": "r²SCAN", "program": "our DFT code", "energy_above_hull_meV_per_atom": 89, "magnetic_order": "ferromagnetic"}, "notes_on_the_results": {"notes": ["Within 1.5 eV of the Fermi level the density of states, per eV and atom and averaged over about 0.1 eV, is highest (2.22) at the lower end of that range. Within 1.5 eV of the Fermi level it is lowest (0.39) at the upper end of that range."]}, "run_times": {"this_property": ["Our DFT code, r²SCAN single point with density of states (15 atoms, 324 k-points, 2,057-point k-mesh for the density of states, spin-polarised): 9.7 min on 16 vCPUs (Intel Xeon)."]}}